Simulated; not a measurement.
{"formula": "Fe5Al3B2", "space_group": "P4/mbm", "property": "electric field gradients and quadrupole couplings", "method": {"name": "r²SCAN", "program": "dft", "known_error": "In our tests on 74 crystals, none a known magnet or with a U, 83 quadrupole couplings lay typically 10% from the measured ones, but small ones can be far off, and in four salts with nearly degenerate d orbitals Fe's Mössbauer splittings were mostly 1.6 to 3 times too large."}, "notes": ["The gradients are for atoms at rest. Vzz is the tensor's principal value of largest size. A coupling is the size of eQVzz/h, for the isotope's tabulated quadrupole moment Q (Stone, IAEA, INDC(NDS)-0833, 2021). A site's number counts its element's sites in the structure's order.", "The gradients are those of the magnetic state, whose order, uneven filling of the orbitals or slight distortion can give a site a gradient or an asymmetry that the structure's symmetry forbids. Where it makes a site's atoms differ, the largest is given. An NQR line leaves out the hyperfine field of that order, which would split it.", "The remaining notes are on the crystal's structure and ground state.", "r²SCAN puts the magnetic metals Cr, Fe and Co too low in energy beside many of their compounds, so one that has been made can seem unstable, most of all where that element is among its competing phases.", "r²SCAN can give a metal moments that are too large, or that the real one lacks, and can choose the wrong order."], "caution": "Some of these results are doubtful; see the notes after them.", "structure": {"cell": {"a": 8.658, "c": 2.866}, "sites": [["Fe", "2c", 0, 0.5, 0.5], ["Fe", "8j", 0.0664, 0.2182, 0.5], ["Al", "2a", 0, 0, 0], ["Al", "4g", 0.1773, 0.6773, 0], ["B", "4g", 0.3761, 0.8761, 0]], "relaxed_in": "r²SCAN", "starting_structure": "a calculated one from the Alexandria database"}, "values": {"sites": {"Fe1": {"Vzz_1e21_V_per_m2": -3.55, "asymmetry": 0.45}, "Fe2": {"Vzz_1e21_V_per_m2": -2.67, "asymmetry": 0.61}, "Al1": {"Vzz_1e21_V_per_m2": -0.17, "asymmetry": 0.0, "Vzz_axis": "along c", "isotope": "27Al", "quadrupole_coupling_size_MHz": 0.606, "highest_NQR_line_MHz": 0.182}, "Al2": {"Vzz_1e21_V_per_m2": 0.36, "asymmetry": 0.17, "Vzz_axis": "at right angles to c", "isotope": "27Al", "quadrupole_coupling_size_MHz": 1.26, "highest_NQR_line_MHz": 0.377}, "B": {"Vzz_1e21_V_per_m2": -0.53, "asymmetry": 0.56, "isotope": "11B", "quadrupole_coupling_size_MHz": 0.518, "highest_NQR_line_MHz": 0.272}}}, "ground_state": {"method": "r²SCAN", "program": "dft", "energy_above_hull_meV_per_atom": 114, "magnetic_order": "antiferromagnetic"}, "notes_on_the_results": {"notes": ["By Löwdin's projections, Al1's p orbital along the axis of Vzz holds 0.83 electrons, and the two across it 0.86 each on average; Al2's p orbital along the axis of Vzz holds 0.81 electrons, and the two across it 0.77 each on average. These counts move charge from anions to cations, so they compare only between sites with like neighbours, and to about 0.03 electron. In our tests an imbalance of under 0.2 electron followed the gradient poorly.", "At Fe1, Fe2 and B, a coarser mesh of k-points may change the gradient by up to a quarter, or by 0.04 × 10²¹ V/m² where it is small."]}, "run_times": {"this_property": ["r²SCAN single point with electric field gradients, 2 runs (40 atoms, spin-polarised): 82 s (175 k-points) and 1.9 min (250 k-points) on 16 vCPUs (AMD EPYC).", "r²SCAN single point (40 atoms, 192 k-points, spin-polarised): 1.9 min on 16 vCPUs (AMD EPYC).", "Together these used 82 vCPU-minutes."]}}